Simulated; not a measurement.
{"formula": "La2Pt4CuAl3", "space_group": "P-4m2", "property": "relaxed structure and formation energy", "method": {"name": "r²SCAN", "program": "our DFT code", "known_error": "On alloys and other crystals with few anions or none in our tests, it missed measured formation enthalpies by 0.05 eV per atom and volumes by 1.5% on average. Its competing phases and elements may have used any of our builds. Put on one zero, their energies agreed within 0.13 meV per atom in nine of ten, but about one magnetic run in fifty ended in another state."}, "notes": ["A learned potential took the relaxation's first steps, and DFT finished it. No distortion of lower symmetry was looked for, except any that an order of spins or orbitals brings, so the crystal may be unstable against one.", "The values with spin–orbit coupling rest on a further run, with no atom moved. All the others leave it out. In our tests on six compounds, our DFT code and VASP differed by 0.01 eV per atom on average in the coupling's effect on the formation energy.", "The hull is built from a list of measured and predicted phases of these elements, in the same method. Most of those were relaxed by a learned potential and then loosely by DFT, which in a few left the potential's cell as it was.", "In our tests the cohesive energies of 22 transition metals missed by 0.4 eV per atom on average, and a compound carries its elements' errors in proportion.", "The states at the Fermi level are averaged over about 0.1 eV.", "A label such as Pt1 counts that element's sites, in the structure's order.", "The formation energy is relative to double hcp La, fcc Pt, fcc Cu and fcc Al.", "Our list of phases has no other structure of this formula, so none was compared."], "caution": "Some of these results are doubtful; see the notes after them.", "structure": {"cell": {"a": 4.251, "c": 10.614}, "sites": [["La", "2g", 0, 0.5, 0.2568], ["Pt", "1a", 0, 0, 0], ["Pt", "1b", 0.5, 0.5, 0], ["Pt", "2g", 0, 0.5, 0.6375], ["Cu", "1c", 0.5, 0.5, 0.5], ["Al", "1d", 0, 0, 0.5], ["Al", "2g", 0, 0.5, 0.8753]], "relaxed_in": "r²SCAN", "before_relaxation": {"source": "a calculated one from the Alexandria database", "space_group": "P-4m2", "cell": {"a": 4.338, "c": 10.395}, "sites": [["La", "2g", 0, 0.5, 0.2539], ["Pt", "1a", 0, 0, 0], ["Pt", "1b", 0.5, 0.5, 0], ["Pt", "2g", 0, 0.5, 0.6362], ["Cu", "1c", 0.5, 0.5, 0.5], ["Al", "1d", 0, 0, 0.5], ["Al", "2g", 0, 0.5, 0.8772]]}}, "values": {"formation_energy_eV_per_atom": -1.062, "energy_above_hull_meV_per_atom": 33, "cohesive_energy_eV_per_atom": 5.59, "band_gap_eV": 0.0, "states_at_fermi_level_per_eV_per_atom": 0.61, "unenhanced_sommerfeld_coefficient_mJ_per_K2_per_mol_of_atoms": 1.44, "density_g_per_cm3": 10.41, "volume_Å3_per_atom": 19.18, "magnetic_order": "none", "formation_energy_with_spin_orbit_eV_per_atom": -1.046, "band_gap_with_spin_orbit_eV": 0.0, "states_at_fermi_level_with_spin_orbit_per_eV_per_atom": 0.62, "dimensions_of_bonding": 3, "is_polar": false, "nearest_neighbours_Å": {"Pt–Al": 2.5, "Pt–Cu": 2.58, "La–Pt": 3.21}, "neighbours": {"La": "8 Pt (4 at 3.21 and 4 at 3.46 Å), 6 Al (4 at 3.32 and 2 at 3.34 Å) and 2 Cu at 3.34 Å", "Pt1 and Pt2": "4 Al at 2.50 Å, 4 Pt at 3.01 Å and 4 La at 3.46 Å [distorted cuboctahedron]", "Pt3": "3 Al (1 at 2.52 and 2 at 2.58 Å), 2 Cu at 2.58 Å and 4 La at 3.21 Å", "Cu": "4 Pt at 2.58 Å, 4 Al at 3.01 Å and 4 La at 3.34 Å [distorted cuboctahedron]", "Al1": "4 Pt at 2.58 Å, 4 Cu at 3.01 Å and 4 La at 3.34 Å [distorted cuboctahedron]", "Al2": "5 Pt (4 at 2.50 and 1 at 2.52 Å) and 4 La at 3.32 Å"}, "lowest_mixture_of_other_formulas": [{"formula": "LaPt2Al2", "space_group": "I4/mmm", "share_of_atoms": 0.5, "formation_energy_eV_per_atom": -1.206, "structure_is_from": "Alexandria"}, {"formula": "LaPt2Al", "space_group": "Pnma", "share_of_atoms": 0.4, "formation_energy_eV_per_atom": -1.23, "structure_is_from": "OQMD"}, {"formula": "Cu", "share_of_atoms": 0.1}], "energy_above_that_mixture_meV_per_atom": 33}, "notes_on_the_results": {"notes": ["In a separate calculation of its elastic constants at 0 K, a strain lowered the structure's energy, so it came out mechanically unstable. These values are for it undistorted.", "No lower state came from starting with parallel or opposed spins. The first, coarse run had moments, which died in the relaxation."]}, "run_times": {"relaxation_and_ground_state": ["The learned potential PET-MAD, first guess at the structure, which DFT may not use (10 atoms): 9 s on 4 vCPUs (Intel Xeon).", "Our DFT code, r²SCAN single point, 8 runs (10 atoms): from 10 s (196 k-points, light settings) to 38 s (432 k-points) on 4 vCPUs (AMD EPYC), summing to 2.8 min.", "Our DFT code, r²SCAN single point, 4 runs (20 atoms, spin-polarised, light settings): from 18 s (98 k-points) to 22 s (96 k-points) on 16 vCPUs (AMD EPYC), summing to 80 s.", "Our DFT code, r²SCAN relaxation, 3 runs (10 atoms): from 13 s (196 k-points, spin-polarised, 5 steps) to 19 s (432 k-points, 6 steps) on 16 vCPUs (AMD EPYC), summing to 51 s.", "Our DFT code, r²SCAN single point with band energies (10 atoms, 256 k-points, bands at 115 k-points): 15 s on 16 vCPUs (AMD EPYC).", "Our DFT code, r²SCAN single point with density of states (10 atoms, 147 k-points, 1,176-point k-mesh for the density of states): 9 s on 16 vCPUs (AMD EPYC).", "Our DFT code, r²SCAN+SOC single point with density of states (10 atoms, 147 k-points, 1,176-point k-mesh for the density of states): 35 s on 16 vCPUs (AMD EPYC).", "Together these used 62 vCPU-minutes."]}}